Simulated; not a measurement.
{"formula": "Ac2O2(CO3)", "space_group": "Cmcm", "property": "refractive index and optical absorption", "method": {"name": "r²SCAN by independent particles, moved to HSE06's gap, without excitons, local fields, phonons or spin–orbit coupling", "program": "dft", "known_error": "In our tests on 54 crystals with direct gaps over 1.2 eV, it missed the refractive index measured below the gap by 3% on average, while Abbe numbers were about a quarter too high, and absorption near the edge was often only half the measured."}, "notes": ["Coordinates of k are in the reciprocal axes of the conventional cell.", "The remaining notes are on the crystal's structure and ground state.", "The gap in r²SCAN is typically 20 to 30% too narrow, by our tests."], "caution": "Some of these results are doubtful; see the notes after them.", "values": {"refractive_index_at_long_wavelengths": 1.82, "electronic_permittivity": 3.32, "refractive_index_at_589_nm": 1.85, "refractive_index_at_589_nm_by_polarisation": {"along a": 1.8, "along b": 1.88, "along c": 1.86}, "birefringence_at_long_wavelengths": 0.073, "birefringence_at_589_nm": 0.077, "abbe_number": 50, "onset_of_direct_absorption_at_1_per_μm_eV": 5.96, "onset_above_band_gap_eV": 0.66, "onset_of_direct_absorption_at_10_per_μm_eV": 6.56, "direct_absorption_at_589_nm_per_μm": 0, "efficiency_of_an_ideal_solar_cell_0.5_μm_thick_by_direct_absorption_percent": 0.0}, "structure": {"cell": {"a": 4.156, "b": 7.421, "c": 16.492}, "sites": [["Ac", "8f", 0, 0.1653, 0.0965], ["C", "4c", 0, 0.4304, 0.25], ["O", "4c", 0, 0.2582, 0.25], ["O", "8f", 0, 0.1654, 0.5571], ["O", "8f", 0, 0.4862, 0.6812]], "relaxed_in": "r²SCAN", "starting_structure": "a guess, made by putting other elements into another crystal's structure, and relaxing or resizing it with learned potentials"}, "ground_state": {"method": "r²SCAN", "program": "dft", "energy_above_hull_meV_per_atom": 19, "magnetic_order": "none"}, "notes_on_the_results": {"notes": ["Every transition is moved up by 1.05 eV, which makes the least direct gap 5.47 eV, as in HSE06. The band gap in HSE06 is 5.30 eV, and without phonons nothing is absorbed between the two.", "The transition across r²SCAN's least direct gap, at a point near k = (0.31, 1, 0), is weak: its Kane energy 2|p|²/m is 0.02 eV, as a mean over polarisations (0.00 along a, 0.00 along b and 0.07 along c). The first transition at that point whose mean Kane energy is 1 eV or more lies 1.26 eV higher.", "Direct absorption that is under 1 per μm, but can still matter in a thick piece, begins at the least direct gap of 5.47 eV.", "Some polarisation reaches 1 per μm at 5.63 eV, and at 6.17 eV all of them do, a spread of 0.54 eV. By axis, it is first reached at 6.17 eV along a, 6.10 eV along b and 5.63 eV along c.", "Up to 12 eV, the mean ε₂, smoothed by 0.1 eV, has peaks of 2.2 at 7.0 eV, 4.9 at 9.3 eV and 3.9 at 11.0 eV.", "Spin–orbit coupling, which is left out, narrows the least direct gap by 0.09 eV, and may move the onsets by as much.", "The onsets share the error of HSE06's gap. In our tests on crystals other than halides to which it gave 4 to 6 eV, HSE06 missed 14 measured band gaps by 0.4 eV on average, nearly always too narrow, and 28 edges of absorption by as much, either way.", "The remaining notes are on the crystal's structure and ground state.", "The crystal lies 19 meV per atom above another structure of this formula, one built by analogy with a form of La₂CO₅, in space group C2/c."]}, "run_times": {"this_property": ["HSE06 single point with band energies (16 atoms, 30 k-points, bands at 6 k-points): 27 s on 16 vCPUs (Intel Xeon).", "r²SCAN single point with independent-particle optics, 2 runs (16 atoms, 96 k-points): 53 s (1 k-point for the optics, 78 empty bands) and 18 min (101 empty bands, k·p interpolation between the k-points) on 4 vCPUs (Intel Xeon).", "Together these used 84 vCPU-minutes."]}}